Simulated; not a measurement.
{"formula": "TiFeRhIn", "space_group": "F-43m", "property": "magnetic ground state among collinear orders", "method": {"name": "r²SCAN", "program": "dft", "known_error": "On metals of V to Ni other than oxides and halides in our tests, it told rightly whether a magnet has a net moment or is an antiferromagnet in 82 of 96, made strong magnets' net moments 14% too large on average, and gave moments to 13 of 22 that have no magnetic order. Its competing phases and elements may have used any of our builds. Put on one zero, their energies agreed within 0.13 meV per atom in nine of ten, but about one magnetic run in fifty ended in another state."}, "notes": ["The moments are spins alone, and a site's is that within a sphere whose radius is about 0.4 of its atom's shortest bond.", "r²SCAN puts the magnetic metals Cr, Fe and Co too low in energy beside many of their compounds, so one that has been made can seem unstable, most of all where that element is among its competing phases.", "Plain r²SCAN's moments in the antiferromagnetic metals that we tested were about right where the measured ones are large, but 1 to 2 μB too high where those are about 2 μB or less. Plain r²SCAN also gives moments, small or large, to many metals that have no magnetic order."], "caution": "Some of these results are doubtful; see the notes after them.", "structure": {"cell": {"a": 6.235}, "sites": [["Ti", "4a", 0, 0, 0], ["Fe", "4c", 0.25, 0.25, 0.25], ["Rh", "4d", 0.75, 0.75, 0.75], ["In", "4b", 0.5, 0.5, 0.5]], "relaxed_in": "r²SCAN", "starting_structure": "a calculated one from the Open Quantum Materials Database"}, "values": {"magnetic_order": "antiferromagnetic", "kind_of_order_is_decided_in_this_method": true, "net_moment_μB_per_formula_unit": 0.0, "site_moments_μB": {"Fe": [2.44, -2.44]}, "list_of_orders": [{"order": "spins opposed in 2/3 of the Fe–Fe pairs at 4.42 Å and none at 6.25 Å", "energy_meV_per_magnetic_atom": -69}, {"order": "the ground state's order (spins opposed in 2/3 of the Fe–Fe pairs at 4.42 Å and 1/3 at 6.25 Å)", "energy_meV_per_magnetic_atom": -68}, {"order": "spins opposed in half of the Fe–Fe pairs at 4.42 Å and all at 6.25 Å", "energy_meV_per_magnetic_atom": -30}, {"order": "parallel spins on Fe with Ti opposed", "energy_meV_per_magnetic_atom": 0}]}, "ground_state": {"method": "r²SCAN", "program": "dft", "energy_above_hull_meV_per_atom": 115}, "notes_on_the_results": {"notes": ["By their coarse meshes of k-points, the list's energies can be several meV off.", "Spins are opposed in 2/3 of the Fe–Fe pairs at 4.41 Å and in 1/3 at 6.23 Å.", "This is the lowest state found from nine collinear starts. The list's distances and energies, per Fe, are from rougher runs with fewer k-points, on the structure relaxed from parallel spins. With the two compared states relaxed and with the full k-points, this state lies 74 meV per Fe below the state whose large Fe spins are parallel. The order that is lowest in the list ends 0.4 meV per Fe above this one. The list leaves out the state without moments, which lies at +163.", "In its magnetic order, a distortion strains the crystal by up to 0.8%, which is averaged out in the structure that is given."]}}